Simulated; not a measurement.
{"formula": "Ca2MgWO6", "space_group": "P2_1/c", "property": "point defect", "of": {"defect": "Mg on W's site"}, "method": {"name": "HSE06 supercell at one k-point, with the atoms held where r²SCAN left them after a search in PBEsol, and corrected for its size", "program": "VASP 6.6.1, with our DFT code for the band gap and the permittivities, and pydefect 0.10.1 for the correction", "known_error": "This sort of defect wasn't checked systematically, but donors' levels deeper than 0.1 eV were 0.3 eV from measured ones on average, and anion vacancies' 0.5 eV; it binds localised holes less deeply than our study in r²SCAN, by up to 2 eV in the widest gaps."}, "notes": ["Charges from +2 to −4 were calculated, in a supercell of 80 atoms whose images lie 10.8 Å apart. There, at one mean-value k-point, away from Γ, VASP relaxed 32 defect structures with PBEsol, and then, with r²SCAN, the best at each charge that the defect held. A relaxation stops, often at its first step in the second functional, once it is predicted to gain under 4 meV more in the first or 8 meV in the second, and that gain is counted. One that runs out of steps may have up to 50 meV left. The size correction (after Kumagai and Oba) uses a static permittivity of 18 to 21 by axis.", "Each charge's spin was chosen at a k-point that splits degenerate levels, and in PBEsol unless another came close there, so a higher one may be the true one. Only the nearest neighbours are listed, so longer bonds may be left out.", "In such a compound of W, HSE06's gap may be too wide as well as too narrow, and the levels' depths err with it.", "The remaining notes are on the crystal's structure and ground state.", "In a wide-gap oxide of Ti, V, Nb, Ta, Mo or W, the gap in r²SCAN is typically 0 to 15% below the measured edge of absorption, by our tests."], "caution": "Some of these results are doubtful; see the notes after them.", "structure": {"cell": {"a": 5.402, "b": 5.556, "c": 9.396, "beta": 124.95}, "sites": [["Ca", "4e", 0.2362, 0.0509, 0.7478], ["Mg", "2a", 0, 0, 0], ["W", "2d", 0.5, 0, 0.5], ["O", "4e", 0.17, 0.1953, 0.4563], ["O", "4e", 0.2589, 0.7162, 0.4509], ["O", "4e", 0.3483, 0.0276, 0.2595]], "relaxed_in": "r²SCAN", "starting_structure": "a measured one from the Crystallography Open Database"}, "values": {"host_band_gap_eV": 4.85, "stable_charges": null, "transition_levels": [{"charges": "+1/-1", "above_valence_band_eV": null, "below_conduction_band_eV": null}, {"charges": "-1/-3", "above_valence_band_eV": 2.12, "below_conduction_band_eV": 2.73}, {"charges": "-3/-4", "above_valence_band_eV": 2.59, "below_conduction_band_eV": 2.26}]}, "ground_state": {"method": "r²SCAN", "program": "our DFT code", "energy_above_hull_meV_per_atom": 0, "magnetic_order": "none"}, "notes_on_the_results": {"notes": ["VASP then ran HSE06 on seven of the defect's structures and on the perfect cell, with the atoms held. Those are the states that were stable in r²SCAN or might become so, and the hybrid hasn't tested any other charge. The valence-band top is the perfect cell's highest level, moved by r²SCAN's step from its k-point to the true top, and the gap of 4.8 eV is HSE06's by our DFT code. These values leave out spin–orbit coupling, which narrows the ground state's gap by 0.08 eV.", "The study in r²SCAN has these doubts. At a charge of +1, but for the move of the valence-band top to HSE06's, holes are bound hardly more deeply than in the perfect crystal, if at all, and may lie on the host. So that charge isn't counted. By this method a hole also traps itself in the perfect crystal, by 0.85 eV, so no more than the rest of its depth binds it to the defect. Whether a charge more positive than 0 is stable isn't known, since that turns on an energy that this method can't give. The hybrid ran only on its structures, so a level beside a charge of +1 isn't settled here either.", "As the Fermi level rises through the gap, the defect's charge seems to go from +1 to −1, then −3, then −4. (+1/−1) isn't settled, and came out 1.62 eV above the valence-band top and 3.23 eV below the conduction-band bottom. It takes more than one electron at once, but there the charge 0 lies 0.02 eV higher, so near that a negative U isn't shown. (−1/−3) lies 2.12 eV above the valence-band top and 2.73 eV below the conduction-band bottom. It takes more than one electron at once (negative U), and there the charge −2 lies 0.17 eV higher. (−3/−4) lies 2.59 eV above the valence-band top and 2.26 eV below the conduction-band bottom.", "Counting from the valence-band top, the study from r²SCAN's energies, in the same gap, has (+1/0) at 1.36 eV; (0/−1) at 1.56 eV; (−1/−2) at 2.06 eV; (−2/−3) unsettled at 2.10 eV; (−3/−4) at 2.98 eV. That study's energy at a charge of −3 isn't plain r²SCAN's, whose self-interaction tends to spread a carrier. The trapped hole's energy is taken from its orbital, as calculated in the same structure without that carrier. Not all of that study's levels are settled.", "At a charge of −4, it has 6 O at 2.03 to 2.06 Å, where W had 6 O at 1.92 Å. At a charge of −3, with one unpaired electron and 64% of the atoms' spin on one O, it has 6 O at 2.00 to 2.10 Å, where W had 6 O at 1.92 Å. At a charge of −1, with three unpaired electrons and 91% of the atoms' spin on six O, it has 6 O at 1.99 to 2.04 Å, where W had 6 O at 1.92 Å. At a charge of +1, with three unpaired electrons and 86% of the atoms' spin on four O, it has 6 O at 1.92 to 1.99 Å, where W had 6 O at 1.92 Å, and one O atom has moved 0.9 Å off its site, and two O have formed a bond of 1.47 Å.", "With self-interaction taken out, the study in r²SCAN traps a hole 2.98 eV from the valence-band top, at a charge of −3. Methods can differ by half an eV or more on such a carrier, even on one structure.", "In r²SCAN another spin lay about as low at a charge of 0 and −1. The hybrid wasn't run with that spin, so such a charge may be more stable than it seems here."]}, "run_times": {"this_property": ["Our DFT code, r²SCAN single point (20 atoms, 36 k-points): 10 s on 4 vCPUs (AMD EPYC).", "Our DFT code, HSE06 single point with band energies (20 atoms, 24 k-points, bands at 4 k-points): 66 s on 16 vCPUs (AMD EPYC).", "Our DFT code, r²SCAN single point with band energies (20 atoms, 90 k-points, bands at 4 k-points): 12 s on 4 vCPUs (AMD EPYC).", "Our DFT code, r²SCAN DFPT Γ-point phonons, permittivity and Born charges with their ground state (20 atoms, 36 k-points, further k-points of its own for the field's response): 56 s on 16 vCPUs (AMD EPYC).", "pydefect, finite-size charge corrections, 47 runs: 2 to 7 s each on 4 vCPUs, summing to 2.0 min.", "Its runs, timed or not, include those on the perfect crystal, and the semilocal search for the defect's structures."]}}